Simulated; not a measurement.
{"formula": "CdO", "space_group": "Fm-3m", "property": "the optical frequencies, with the atoms that move in each", "method": {"name": "lattice dynamics at Γ, starting from the crystal as relaxed in PBEsol", "program": "our DFT code", "run_in": "PBEsol", "as_run": ["Our DFT code calculated the vibrations at Γ by perturbation theory in PBEsol, for the relaxed crystal."], "in_general": "The harmonic frequencies at the zone centre of the primitive cell are calculated in the ground state's own method and magnetic order, for a metal or an insulator. They leave out the longitudinal shift, anharmonicity and the rest of the zone, so they can't show that a crystal is stable. Against 15 or more crystals' measurements, r²SCAN's and HSE06's highest frequency was typically 2 or 3% off, more if soft. Our DFT code gives the force constants, or VASP the forces on displaced atoms, from which our own scripts take them. The scripts impose the crystal's symmetry and the acoustic sum rule, and find the modes."}, "notes": ["Our DFT code calculated the vibrations at Γ by perturbation theory in PBEsol, for the relaxed crystal."], "structure": {"cell": {"a": 4.69}, "sites": [["Cd", "4a", 0, 0, 0], ["O", "4b", 0.5, 0.5, 0.5]], "relaxed_in": "PBEsol", "starting_structure": "a measured one from the Crystallography Open Database"}, "values": {"lowest_optical_vibration_at_Γ_in_cm⁻¹": 253, "highest_vibration_at_Γ_without_the_longitudinal_shift_in_cm⁻¹": 253}, "notes_on_the_results": {"notes": ["Optical vibrations at Γ in cm⁻¹: 253 (×3). Its kinetic energy is 88% O and 12% Cd.", "Each element's frequency in cm⁻¹, if one of its atoms moved in every primitive cell, all in step, with the other atoms held, as a root mean square over sites and directions: Cd 89 and O 237. That leaves out the forces between an atom and its own copies, the nearest 3.3 Å away, so an atom that moved alone could be far faster. The root mean square of all the frequencies at Γ, with the three acoustic ones as zero, is 179 cm⁻¹."]}, "run_times": {"this_calculation": ["Our DFT code, PBEsol DFPT Γ-point phonons with their ground state (2 atoms, 20×20×20 k-mesh): 27 s on 4 vCPUs (Intel Xeon)."]}}